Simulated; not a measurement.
{"material": "Ir(111) on Mo₂N(001) (anti-anatase structure)", "family": "metal films on ceramics with which they would react", "design": {"metal": "Ir(111)", "substrate": "Mo2N(001)"}, "interface": "Ir(111) on Mo₂N(001) (anti-anatase structure)", "metal_structure": "fcc", "model": "A clean film on a clean face, at 0 K. It is strained to a common cell with at least six of its atoms to a layer, and never to a smaller one or a multiple of that, even where the two lattices match, so it usually meets the face at many different sites. The work of adhesion is the work to part them, or twice the metal's surface energy if that is less. The contact angle follows from it by the Young–Dupré equation.", "method": "r²SCAN+rVV10 with PAW at 450 eV, in the DFT code. The learned potential PET-MAD searched for the face's reconstruction and the film's placing, and DFT relaxed the lowest that it found, with the ceramic's lower half held and the film's outer layers rigid. There is no dipole correction. Each material's crystal and surface energy, and an insulator's band edges, were calculated once beforehand, and aren't among this design's timed runs.", "check_against_measurements": {"summary": "This method failed its check. On 45 pairs that would react, changes in the work of adhesion were 1.3 J/m² from those of liquid drops, mostly read at second hand, where 0.45 was allowed and predicting none gives 0.94. Under half of the large changes had the right sign. The drops' works were divided by 0.78, for temperature. A real drop lies on the products of its reaction, while this film lies on the unreacted crystal. The angle was not scored, and the height and any barrier are unchecked.", "properties": {}}, "known_limit": "The work to part is the strained film's, while the metal's surface energy is the unstrained one. The contact angle, the cap on the work of adhesion and any interface energy therefore mix the two, and may be biased where the strain changes the film's area by over 5%, as it does in this cell. The size of that bias wasn't calculated.", "work_of_adhesion_J_per_m2": 4.26, "work_to_part_J_per_m2": 4.26, "work_to_part_before_sides_relax_J_per_m2": 5.53, "work_to_part_by_PET_MAD_J_per_m2": 3.45, "given_back_as_sides_relax_J_per_m2": {"film": 0.24, "ceramic": 1.04}, "contact_angle_degrees": 62, "metal_surface_energy_J_per_m2": 2.91, "ceramic_surface_energy_mean_of_both_faces_J_per_m2": 2.3, "first_layer_above_highest_ceramic_atom_angstrom": 2.18, "first_layer_to_nearest_ceramic_atom": {"Ir–Mo": {"least_angstrom": 2.53, "mean_angstrom": 2.65, "film_atoms": 15, "film_atoms_near_the_least": 14, "near_means_within_angstrom": 0.35}, "Ir–N": {"least_angstrom": 2.31, "mean_angstrom": 3.06, "film_atoms": 15, "film_atoms_near_the_least": 1, "near_means_within_angstrom": 0.35}}, "in_the_top_angstrom_of_a_cell_of_the_bare_face": "1 N and 2 Mo", "area_angstrom2": 90.2, "film_principal_strains": [-0.0091, -0.0465], "angle_as_laid_between_film_shortest_in_plane_bond_and_face_shortest_repeat_degrees": 12.5, "k_mesh": [3, 3, 1], "crystals": ["Mo₂N is indexed in I41/amd, with a = 4.248 Å, c = 7.903 Å, as DFT relaxed it. It started from the Crystallography Open Database's entry 1541975, which PET-MAD relaxed first."], "structure_relaxed_by_PET_MAD": {"cell_angstrom": [[4.248, 8.495, 0.0], [-8.495, 4.248, 0.0], [0.0, 0.0, 30.354]], "elements": ["Mo", "Mo", "Mo", "Mo", "Mo", "N", "N", "N", "N", "N", "Mo", "Mo", "Mo", "Mo", "Mo", "Mo", "Mo", "Mo", "Mo", "Mo", "N", "N", "N", "N", "N", "Mo", "Mo", "Mo", "Mo", "Mo", "Mo", "Mo", "Mo", "Mo", "Mo", "N", "N", "N", "N", "N", "Mo", "Mo", "Mo", "Mo", "Mo", "Mo", "Mo", "Mo", "Mo", "Mo", "N", "N", "N", "N", "N", "Mo", "Mo", "Mo", "Mo", "Mo", "Mo", "Mo", "Mo", "Mo", "Mo", "N", "N", "N", "N", "N", "Mo", "Mo", "Mo", "Mo", "Mo", "Mo", "Mo", "Mo", "Mo", "Mo", "N", "N", "N", "N", "N", "Mo", "Mo", "Mo", "Mo", "Mo", "Ir", "Ir", "Ir", "Ir", "Ir", "Ir", "Ir", "Ir", "Ir", "Ir", "Ir", "Ir", "Ir", "Ir", "Ir", "Ir", "Ir", "Ir", "Ir", "Ir", "Ir", "Ir", "Ir", "Ir", "Ir", "Ir", "Ir", "Ir", "Ir", "Ir", "Ir", "Ir", "Ir", "Ir", "Ir", "Ir", "Ir", "Ir", "Ir", "Ir", "Ir", "Ir", "Ir", "Ir", "Ir", "Ir", "Ir", "Ir", "Ir", "Ir", "Ir", "Ir", "Ir", "Ir", "Ir", "Ir", "Ir", "Ir", "Ir", "Ir"], "positions_angstrom": [[-4.236, 4.249, 5.77], [-4.236, 8.496, 5.77], [-8.483, 4.249, 5.77], [0.012, 4.249, 5.77], [0.012, 8.496, 5.77], [-4.248, 6.371, 5.5], [-4.248, 10.618, 5.5], [-0.001, 2.123, 5.5], [-0.001, 6.371, 5.5], [-0.001, 10.618, 5.5], [-2.124, 6.373, 5.861], [-2.124, 10.621, 5.861], [-6.372, 6.373, 5.861], [2.124, 6.373, 5.861], [-2.124, 2.125, 5.861], [-2.12, 4.246, 7.546], [-2.12, 8.494, 7.546], [-6.368, 4.246, 7.546], [-6.368, 8.494, 7.546], [2.127, 8.494, 7.546], [-4.248, 4.247, 7.765], [-4.248, 8.495, 7.765], [4.247, 8.495, 7.765], [-0.001, 4.247, 7.765], [-0.001, 8.495, 7.765], [-4.254, 6.371, 7.66], [-4.254, 10.619, 7.66], [-0.006, 2.124, 7.66], [-0.006, 6.371, 7.66], [-0.006, 10.619, 7.66], [-2.124, 6.372, 9.612], [-2.124, 10.619, 9.612], [-6.372, 6.372, 9.612], [2.124, 6.372, 9.612], [-2.124, 2.124, 9.612], [-2.124, 4.248, 9.722], [-2.124, 8.496, 9.722], [-6.372, 4.248, 9.722], [2.124, 4.248, 9.722], [2.124, 8.496, 9.722], [-4.248, 4.248, 9.832], [-4.248, 8.496, 9.832], [0.0, 0.0, 9.832], [0.0, 4.248, 9.832], [0.0, 8.496, 9.832], [-4.245, 6.373, 11.549], [-4.247, 10.604, 11.552], [-0.0, 2.101, 11.548], [-0.0, 6.35, 11.478], [-4.249, 2.158, 11.485], [-2.122, 6.356, 11.706], [-2.127, 10.596, 11.694], [-6.377, 6.362, 11.716], [2.113, 6.362, 11.7], [-2.137, 2.111, 11.687], [-2.155, 4.244, 11.804], [-2.157, 8.478, 11.799], [-6.362, 4.248, 11.792], [2.128, 4.234, 11.816], [2.178, 8.49, 11.795], [-4.26, 4.235, 13.53], [-4.241, 8.474, 13.53], [4.219, 8.5, 13.449], [0.029, 4.26, 13.641], [-0.014, 8.489, 13.749], [-4.265, 6.343, 13.648], [-4.245, 10.612, 13.698], [0.003, 2.114, 13.658], [-0.012, 6.386, 13.532], [-4.253, 2.091, 13.535], [-2.112, 6.373, 13.854], [-2.126, 10.583, 13.81], [-6.38, 6.459, 13.89], [2.15, 6.339, 13.828], [-2.131, 2.133, 13.811], [-2.17, 4.204, 15.762], [-2.151, 8.528, 15.581], [-6.465, 4.18, 15.89], [-6.329, 8.46, 15.622], [2.172, 8.498, 15.557], [-4.333, 4.257, 15.54], [-4.244, 8.546, 15.564], [-8.513, 4.285, 15.471], [0.008, 4.285, 15.645], [-0.007, 8.483, 15.862], [-4.106, 6.343, 15.806], [-4.15, 10.685, 15.911], [-0.121, 2.201, 15.82], [0.16, 6.382, 15.65], [-0.053, 10.597, 15.626], [-5.178, 16.306, 18.141], [-5.735, 13.749, 18.032], [-2.075, 19.674, 17.726], [-2.625, 17.176, 18.257], [-7.143, 18.048, 18.099], [-7.72, 15.486, 18.112], [-8.288, 12.935, 18.12], [-4.62, 18.868, 18.204], [-9.167, 19.72, 18.15], [-9.706, 17.156, 18.276], [-10.303, 14.64, 17.668], [-6.617, 20.583, 18.132], [-3.162, 14.612, 18.076], [-12.234, 16.304, 18.171], [-8.608, 22.275, 18.264], [-4.145, 17.438, 20.44], [-4.701, 14.88, 20.408], [-5.277, 12.343, 20.373], [-1.594, 18.295, 20.444], [-6.128, 19.134, 20.43], [-6.679, 16.583, 20.428], [-7.258, 14.03, 20.365], [-3.56, 19.989, 20.378], [-8.091, 20.832, 20.446], [-8.658, 18.297, 20.44], [-9.228, 15.728, 20.415], [-5.557, 21.696, 20.346], [-10.662, 19.982, 20.442], [-11.209, 17.436, 20.451], [-11.783, 14.89, 20.417], [-3.092, 18.554, 22.64], [-3.659, 16.006, 22.64], [-4.225, 13.457, 22.64], [-4.791, 10.908, 22.64], [-5.074, 20.254, 22.64], [-5.641, 17.705, 22.64], [-6.207, 15.156, 22.64], [-6.774, 12.608, 22.64], [-7.057, 21.953, 22.64], [-7.623, 19.404, 22.64], [-8.19, 16.855, 22.64], [-8.756, 14.307, 22.64], [-9.605, 21.103, 22.64], [-10.172, 18.554, 22.64], [-10.738, 16.006, 22.64], [-5.169, 16.289, 24.854], [-5.735, 13.74, 24.854], [-2.054, 19.687, 24.854], [-2.62, 17.138, 24.854], [-7.151, 17.988, 24.854], [-7.718, 15.439, 24.854], [-8.284, 12.891, 24.854], [-4.602, 18.838, 24.854], [-9.133, 19.687, 24.854], [-9.7, 17.138, 24.854], [-10.266, 14.59, 24.854], [-6.585, 20.537, 24.854], [-3.187, 14.59, 24.854], [-12.248, 16.289, 24.854], [-8.567, 22.236, 24.854]]}, "structure_relaxed_by_DFT": {"cell_angstrom": [[4.248, 8.495, 0.0], [-8.495, 4.248, 0.0], [0.0, 0.0, 30.354]], "elements": ["Mo", "Mo", "Mo", "Mo", "Mo", "N", "N", "N", "N", "N", "Mo", "Mo", "Mo", "Mo", "Mo", "Mo", "Mo", "Mo", "Mo", "Mo", "N", "N", "N", "N", "N", "Mo", "Mo", "Mo", "Mo", "Mo", "Mo", "Mo", "Mo", "Mo", "Mo", "N", "N", "N", "N", "N", "Mo", "Mo", "Mo", "Mo", "Mo", "Mo", "Mo", "Mo", "Mo", "Mo", "N", "N", "N", "N", "N", "Mo", "Mo", "Mo", "Mo", "Mo", "Mo", "Mo", "Mo", "Mo", "Mo", "N", "N", "N", "N", "N", "Mo", "Mo", "Mo", "Mo", "Mo", "Mo", "Mo", "Mo", "Mo", "Mo", "N", "N", "N", "N", "N", "Mo", "Mo", "Mo", "Mo", "Mo", "Ir", "Ir", "Ir", "Ir", "Ir", "Ir", "Ir", "Ir", "Ir", "Ir", "Ir", "Ir", "Ir", "Ir", "Ir", "Ir", "Ir", "Ir", "Ir", "Ir", "Ir", "Ir", "Ir", "Ir", "Ir", "Ir", "Ir", "Ir", "Ir", "Ir", "Ir", "Ir", "Ir", "Ir", "Ir", "Ir", "Ir", "Ir", "Ir", "Ir", "Ir", "Ir", "Ir", "Ir", "Ir", "Ir", "Ir", "Ir", "Ir", "Ir", "Ir", "Ir", "Ir", "Ir", "Ir", "Ir", "Ir", "Ir", "Ir", "Ir"], "positions_angstrom": [[-4.236, 4.249, 5.77], [-4.236, 8.496, 5.77], [-8.483, 4.249, 5.77], [0.012, 4.249, 5.77], [0.012, 8.496, 5.77], [-4.248, 6.371, 5.5], [-4.248, 10.618, 5.5], [-0.001, 2.123, 5.5], [-0.001, 6.371, 5.5], [-0.001, 10.618, 5.5], [-2.124, 6.373, 5.861], [-2.124, 10.621, 5.861], [-6.372, 6.373, 5.861], [2.124, 6.373, 5.861], [-2.124, 2.125, 5.861], [-2.12, 4.246, 7.546], [-2.12, 8.494, 7.546], [-6.368, 4.246, 7.546], [-6.368, 8.494, 7.546], [2.127, 8.494, 7.546], [-4.248, 4.247, 7.765], [-4.248, 8.495, 7.765], [4.247, 8.495, 7.765], [-0.001, 4.247, 7.765], [-0.001, 8.495, 7.765], [-4.254, 6.371, 7.66], [-4.254, 10.619, 7.66], [-0.006, 2.124, 7.66], [-0.006, 6.371, 7.66], [-0.006, 10.619, 7.66], [-2.124, 6.372, 9.612], [-2.124, 10.619, 9.612], [-6.372, 6.372, 9.612], [2.124, 6.372, 9.612], [-2.124, 2.124, 9.612], [-2.124, 4.248, 9.722], [-2.124, 8.496, 9.722], [-6.372, 4.248, 9.722], [2.124, 4.248, 9.722], [2.124, 8.496, 9.722], [-4.248, 4.248, 9.832], [-4.248, 8.496, 9.832], [0.0, 0.0, 9.832], [0.0, 4.248, 9.832], [0.0, 8.496, 9.832], [-4.245, 6.371, 11.547], [-4.246, 10.613, 11.552], [-0.006, 2.123, 11.549], [-0.002, 6.342, 11.488], [-4.248, 2.144, 11.497], [-2.117, 6.368, 11.725], [-2.113, 10.598, 11.717], [-6.373, 6.364, 11.744], [2.11, 6.369, 11.716], [-2.134, 2.11, 11.702], [-2.136, 4.246, 11.784], [-2.162, 8.48, 11.797], [-6.36, 4.252, 11.77], [2.11, 4.226, 11.782], [2.163, 8.484, 11.794], [-4.264, 4.242, 13.47], [-4.234, 8.476, 13.461], [4.222, 8.497, 13.433], [0.02, 4.25, 13.509], [0.008, 8.48, 13.685], [-4.255, 6.362, 13.669], [-4.235, 10.61, 13.686], [0.009, 2.118, 13.674], [-0.003, 6.362, 13.546], [-4.246, 2.116, 13.565], [-2.114, 6.37, 13.872], [-2.134, 10.589, 13.84], [-6.38, 6.397, 13.911], [2.16, 6.345, 13.843], [-2.13, 2.105, 13.825], [-2.152, 4.19, 15.762], [-2.178, 8.506, 15.567], [-6.447, 4.192, 15.788], [-6.309, 8.416, 15.662], [2.172, 8.496, 15.575], [-4.296, 4.226, 15.454], [-4.228, 8.485, 15.475], [-8.505, 4.274, 15.432], [0.014, 4.252, 15.51], [0.006, 8.462, 15.806], [-4.175, 6.287, 15.831], [-4.233, 10.672, 15.875], [-0.123, 2.18, 15.825], [0.141, 6.381, 15.66], [-0.062, 10.554, 15.659], [-5.217, 16.353, 18.098], [-5.748, 13.801, 18.008], [-2.089, 19.742, 17.803], [-2.666, 17.224, 18.173], [-7.18, 18.085, 18.055], [-7.733, 15.538, 18.031], [-8.312, 12.978, 18.093], [-4.651, 18.912, 18.14], [-9.19, 19.788, 18.118], [-9.732, 17.209, 18.17], [-10.305, 14.672, 17.703], [-6.634, 20.626, 18.077], [-3.201, 14.657, 18.085], [-12.254, 16.342, 18.093], [-8.623, 22.32, 18.199], [-4.175, 17.482, 20.367], [-4.723, 14.928, 20.349], [-5.297, 12.387, 20.297], [-1.617, 18.337, 20.376], [-6.154, 19.183, 20.35], [-6.706, 16.632, 20.36], [-7.28, 14.082, 20.317], [-3.59, 20.033, 20.326], [-8.121, 20.878, 20.378], [-8.689, 18.338, 20.363], [-9.258, 15.779, 20.332], [-5.582, 21.738, 20.308], [-10.691, 20.038, 20.366], [-11.229, 17.483, 20.378], [-11.808, 14.936, 20.358], [-3.12, 18.601, 22.579], [-3.687, 16.053, 22.579], [-4.253, 13.504, 22.579], [-4.819, 10.955, 22.579], [-5.103, 20.3, 22.579], [-5.669, 17.752, 22.579], [-6.235, 15.203, 22.579], [-6.802, 12.654, 22.579], [-7.085, 22.0, 22.579], [-7.651, 19.451, 22.579], [-8.218, 16.902, 22.579], [-8.784, 14.354, 22.579], [-9.634, 21.15, 22.579], [-10.2, 18.601, 22.579], [-10.766, 16.053, 22.579], [-5.197, 16.336, 24.793], [-5.763, 13.787, 24.793], [-2.082, 19.734, 24.793], [-2.648, 17.185, 24.793], [-7.179, 18.035, 24.793], [-7.746, 15.486, 24.793], [-8.312, 12.938, 24.793], [-4.631, 18.884, 24.793], [-9.162, 19.734, 24.793], [-9.728, 17.185, 24.793], [-10.294, 14.637, 24.793], [-6.613, 20.584, 24.793], [-3.215, 14.637, 24.793], [-12.276, 16.336, 24.793], [-8.595, 22.283, 24.793]]}, "notes_on_the_results": {"warnings": ["By PET-MAD's energies of known phases, these two would react, by 0.24 eV an atom. This is their contact before any new phase has grown."]}, "run_times": ["search of a film's placings with PET-MAD (150 atoms): 96 s on 16 vCPUs (Intel Xeon).", "r²SCAN+rVV10 relaxation of a slab, 5 runs (60 to 150 atoms): 68 to 2,220 s each on 16 vCPUs (Intel Xeon)."]}